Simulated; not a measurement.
{"formula": "Sn4Te3Se", "space_group": "P2/c", "property": "Mössbauer parameters", "of": {"nucleus": "119Sn"}, "method": {"name": "r²SCAN+rVV10", "program": "dft", "known_error": "These runs use's own PAW data, which differ from the ground state's."}, "notes": ["The parameters are for atoms at rest. Velocities are for the γ ray of 23.87 keV. The splitting has the sign of eQVzz, for the excited level's tabulated quadrupole moment Q of −132 mb (Stone, IAEA, INDC(NDS)-0833, 2021). A site's number counts its element's sites in the structure's order.", "The isomer shift is against CaSnO₃ or SnO₂, from the density at the nucleus by a straight line that is fitted to the measured shifts of 27 sites. How well it ranks similar crystals hasn't been tested.", "Spin–orbit coupling is left out, which can move the gradients at and beside Sn and Te. In our tests it moved some heavy elements' by next to nothing, and Bi's in Bi₂Se₃ by over half.", "The remaining notes are on the crystal's structure and ground state.", "The ground state's two gaps alone don't show whether spin–orbit coupling has inverted the bands."], "caution": "The crystal's structure or ground state is in some doubt; see the notes after the results.", "structure": {"cell": {"a": 7.641, "b": 8.833, "c": 7.654, "beta": 109.51}, "sites": [["Sn", "4g", 0.2555, 0.1334, 0.008], ["Sn", "4g", 0.2619, 0.3794, 0.4971], ["Te", "2e", 0, 0.1257, 0.25], ["Te", "2e", 0, 0.6247, 0.25], ["Te", "2f", 0.5, 0.875, 0.25], ["Se", "2f", 0.5, 0.3741, 0.25]], "relaxed_in": "r²SCAN+rVV10", "starting_structure": "a calculated one from the Alexandria database"}, "values": {"sites": {"Sn1": {"isomer_shift_mm_per_s": 3.52, "quadrupole_splitting_mm_per_s": -0.42, "Vzz_1e21_V_per_m2": 5.01, "asymmetry": 0.11, "Vzz_axis": "along its bonds to Se and Te"}, "Sn2": {"isomer_shift_mm_per_s": 3.57, "quadrupole_splitting_mm_per_s": 0.42, "Vzz_1e21_V_per_m2": -5.03, "asymmetry": 0.19, "Vzz_axis": "towards a neighbouring Te"}}, "mean_isomer_shift_mm_per_s": 3.54}, "ground_state": {"method": "r²SCAN+rVV10", "program": "dft", "energy_above_hull_meV_per_atom": 22, "magnetic_order": "none"}, "notes_on_the_results": {"notes": ["By Löwdin's projections in the DFT code, Sn1's valence shell holds 1.87 s and 1.95 p electrons, of which the p orbital along the axis of Vzz holds 0.62 electrons, and the two across it 0.67 each on average; Sn2's valence shell holds 1.88 s and 1.89 p electrons, of which the p orbital along the axis of Vzz holds 0.66 electrons, and the two across it 0.61 each on average. These counts move charge from anions to cations, so they compare only between sites with like neighbours, and to about 0.03 electron. In our tests an imbalance of under 0.2 electron followed the gradient poorly. In a few test crystals an s electron was worth about +3.6 mm/s of shift, and a p electron −0.4.", "The remaining notes are on the crystal's structure and ground state.", "Learned potentials relaxed some other structures of this formula and put them higher, and DFT didn't calculate them, so one may still be lower.", "The ground state's bands, in r²SCAN+rVV10, touch or overlap only slightly, and that functional can close a real gap."]}, "run_times": {"this_property": ["r²SCAN+rVV10 single point with electric field gradients (16 atoms, 420 k-points): 56 s on 16 vCPUs (Intel Xeon).", "r²SCAN+rVV10 single point with electric field gradients on a coarser k-mesh as a check (16 atoms, 192 k-points): 2.8 min on 4 vCPUs (Intel Xeon).", "r²SCAN+rVV10 single point (16 atoms, 72 k-points): 25 s on 16 vCPUs (AMD EPYC).", "Together these used 33 vCPU-minutes."]}}